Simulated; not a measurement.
{"formula": "Mg4Rh2Ag", "space_group": "R-3m", "property": "electric field gradients and quadrupole couplings", "method": {"name": "r²SCAN", "program": "dft", "known_error": "In our tests on 74 crystals, 83 quadrupole couplings of various elements lay typically 10% from the measured ones, and within 25% four times in five, though small ones can be far off."}, "notes": ["The gradients are for atoms at rest. Vzz is the tensor's principal value of largest size. A coupling is the size of eQVzz/h, for the isotope's tabulated quadrupole moment Q (Stone, IAEA, INDC(NDS)-0833, 2021). A site's number counts its element's sites in the structure's order."], "caution": "Some of these results are doubtful; see the notes after them.", "structure": {"cell": {"a": 4.492, "c": 20.917}, "sites": [["Mg", "6c", 0, 0, 0.1326], ["Mg", "6c", 0, 0, 0.3899], ["Rh", "6c", 0, 0, 0.2604], ["Ag", "3a", 0, 0, 0]], "relaxed_in": "r²SCAN", "starting_structure": "a calculated one from the Alexandria database"}, "values": {"sites": {"Mg1": {"Vzz_1e21_V_per_m2": -1.15, "asymmetry": 0.0, "Vzz_axis": "along c (along its bonds to Ag and Rh)", "isotope": "25Mg", "quadrupole_coupling_size_MHz": 5.55, "highest_NQR_line_MHz": 1.67}, "Mg2": {"Vzz_1e21_V_per_m2": 1.21, "asymmetry": 0.0, "Vzz_axis": "along c (towards a neighbouring Rh)", "isotope": "25Mg", "quadrupole_coupling_size_MHz": 5.82, "highest_NQR_line_MHz": 1.75}, "Rh": {"Vzz_1e21_V_per_m2": null}, "Ag": {"Vzz_1e21_V_per_m2": 1.69, "asymmetry": 0.0}}}, "ground_state": {"method": "r²SCAN", "program": "dft", "energy_above_hull_meV_per_atom": 86, "magnetic_order": "none"}, "notes_on_the_results": {"notes": ["In 10²¹ V/m², Vzz comes out as −0.51 (asymmetry 0.00) at Rh. That isn't given as a value, since it changes much with the k-points.", "At Ag, a coarser mesh of k-points may change the gradient by up to a quarter, or by 0.04 × 10²¹ V/m² where it is small."]}, "run_times": {"this_property": ["r²SCAN single point with electric field gradients (7 atoms, 4,000 k-points): 9 s on 16 vCPUs (AMD EPYC).", "r²SCAN single point with electric field gradients (7 atoms, 1,568 k-points): 21 s on 4 vCPUs (AMD EPYC).", "Together these used 3.8 vCPU-minutes."]}}